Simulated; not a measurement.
{"formula": "Ni3Rh2Pt4", "space_group": "C2/m", "property": "relaxed structure and formation energy", "method": {"name": "r²SCAN", "program": "dft", "known_error": "On magnetic metals in our tests, it missed measured formation enthalpies by 0.08 eV per atom and volumes by 2% on average. Its competing phases and elements may have used any of our builds. Put on one zero, their energies agreed within 0.13 meV per atom in nine of ten, but about one magnetic run in fifty ended in another state."}, "notes": ["A learned potential took the relaxation's first steps, and DFT finished it. No distortion of lower symmetry was looked for, except any that an order of spins or orbitals brings, so the crystal may be unstable against one.", "The values with spin–orbit coupling rest on a further run, with no atom moved and the spins started along c. All the others leave it out.", "The hull is built from a list of measured and predicted phases of these elements, in the same method. Most of those were relaxed by a learned potential and then loosely by DFT, which in a few left the potential's cell as it was.", "In our tests the cohesive energies of 22 transition metals missed by 0.4 eV per atom on average, and a compound carries its elements' errors in proportion.", "The states at the Fermi level are averaged over about 0.1 eV.", "A label such as Ni1 counts that element's sites, in the structure's order.", "The formation energy is relative to ferromagnetic fcc Ni, fcc Rh and fcc Pt.", "Our list of phases has no other structure of this formula, so none was compared.", "The magnetic orders were compared without spin–orbit coupling, which is strong on Rh, and can change which is lowest.", "r²SCAN can give a metal moments that are too large, or that the real one lacks, and can choose the wrong order."], "structure": {"cell": {"a": 11.465, "b": 3.723, "c": 6.066, "beta": 108.69}, "sites": [["Ni", "2a", 0, 0, 0], ["Ni", "4i", 0.1104, 0, 0.6707], ["Rh", "4i", 0.3337, 0, 0.0025], ["Pt", "4i", 0.2257, 0, 0.3301], ["Pt", "4i", 0.4507, 0, 0.6743]], "relaxed_in": "r²SCAN", "before_relaxation": {"source": "a calculated one from the Alexandria database", "space_group": "C2/m", "cell": {"a": 11.535, "b": 3.776, "c": 6.096, "beta": 108.64}, "sites": [["Ni", "2a", 0, 0, 0], ["Ni", "4i", 0.1101, 0, 0.6702], ["Rh", "4i", 0.3339, 0, 0.002], ["Pt", "4i", 0.2244, 0, 0.3302], ["Pt", "4i", 0.4502, 0, 0.6734]]}}, "values": {"formation_energy_eV_per_atom": -0.064, "energy_above_hull_meV_per_atom": 37, "cohesive_energy_eV_per_atom": 5.35, "band_gap_eV": 0.0, "states_at_fermi_level_per_eV_per_atom": 0.99, "unenhanced_sommerfeld_coefficient_mJ_per_K2_per_mol_of_atoms": 2.32, "density_g_per_cm3": 15.74, "volume_Å3_per_atom": 13.62, "magnetic_order": "ferromagnetic", "kind_of_order_is_decided_in_this_method": true, "net_moment_μB_per_formula_unit": 5.82, "formation_energy_with_spin_orbit_eV_per_atom": -0.06, "band_gap_with_spin_orbit_eV": 0.0, "states_at_fermi_level_with_spin_orbit_per_eV_per_atom": 1.02, "dimensions_of_bonding": 3, "is_polar": false, "nearest_neighbours_Å": {"Ni–Pt": 2.62, "Rh–Pt": 2.62}, "neighbours": {"Ni1": "6 Pt (4 at 2.64 and 2 at 2.72 Å), 4 Rh at 2.67 Å and 2 Ni at 2.69 Å [cuboctahedron]", "Ni2": "7 Pt at 2.62 to 2.79 Å, 3 Rh (2 at 2.64 and 1 at 2.70 Å) and 2 Ni at 2.69 and 2.71 Å [cuboctahedron]", "Rh": "5 Pt at 2.62 to 2.73 Å, 5 Ni (2 at 2.64, 2 at 2.67 and 1 at 2.70 Å) and 2 Rh at 2.67 Å [cuboctahedron]", "Pt1": "4 Ni (2 at 2.65, 1 at 2.72 and 1 at 2.79 Å), 3 Rh (1 at 2.66 and 2 at 2.67 Å) and 5 Pt (2 at 2.70, 2 at 2.74 and 1 at 2.75 Å) [cuboctahedron]", "Pt2": "6 Ni (2 at 2.62, 2 at 2.64 and 2 at 2.72 Å), 2 Rh at 2.62 and 2.73 Å and 4 Pt (1 at 2.70, 2 at 2.74 and 1 at 2.75 Å) [cuboctahedron]"}, "lowest_mixture_of_other_formulas": [{"formula": "NiPt", "space_group": "P4/mmm", "share_of_atoms": 0.444, "formation_energy_eV_per_atom": -0.132, "structure_is_from": "the Materials Project"}, {"formula": "NiPt2", "space_group": "I4/mmm", "share_of_atoms": 0.333, "formation_energy_eV_per_atom": -0.125, "structure_is_from": "Alexandria"}, {"formula": "Rh", "share_of_atoms": 0.222}], "energy_above_that_mixture_meV_per_atom": 37}, "run_times": {"relaxation_and_ground_state": ["The learned potential PET-OMat, first guess at the structure, which DFT may not use (9 atoms): 8 s on 4 vCPUs (Intel Xeon).", "r²SCAN single point, 2 runs (9 atoms): 8 s (270 k-points, light settings) and 11 s (72 k-points, spin-polarised) on 4 vCPUs (AMD EPYC).", "r²SCAN single point, 40 runs (spin-polarised): from 7 s (9 atoms, 270 k-points, light settings) to 68 s (18 atoms, 144 k-points, light settings) on 16 vCPUs (AMD EPYC), summing to 14 min.", "r²SCAN relaxation, 3 runs (spin-polarised): from 21 s (18 atoms, 168 k-points, 5 steps) to 36 s (18 atoms, 180 k-points, 6 steps) on 16 vCPUs (AMD EPYC), summing to 81 s.", "r²SCAN single point with band energies (9 atoms, 784 k-points, bands at 465 k-points, spin-polarised): 44 s on 16 vCPUs (AMD EPYC).", "r²SCAN single point with density of states (9 atoms, 225 k-points, 1,800-point k-mesh for the density of states, spin-polarised): 19 s on 16 vCPUs (AMD EPYC).", "r²SCAN+SOC single point with density of states (9 atoms, 225 k-points, 1,800-point k-mesh for the density of states): 63 s on 16 vCPUs (AMD EPYC).", "Together these used 4.7 vCPU-hours."]}}